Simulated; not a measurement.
{"fragment": "HfBr", "formula": "HfBr", "face": "HfN(100)", "about": "Part of a network of reactions for the thermal atomic layer deposition of HfN on itself. The slab was cut from the crystal at rev-vdW-DF2's lattice (a = 4.529 Å), and is 6.9 Å thick, with its lowest 50% of atoms held and Hf and N outermost. In rev-vdW-DF2 it had the lowest surface energy of 6 endings with the film's own formula, of 6 low-index faces that aren't polar, each in its smallest cell. In rev-vdW-DF2's tests of this slab with Cl, CO and an adatom, a finer k-mesh than the energies' moved an energy of adsorption by up to 0.02 eV (1.1%), a wider cell (where the site was the same) by 0.01 eV (0.6%), and more held layers by 0.07 eV (3.0%), where the percentages are of those energies' mean size. Its low work function can bring the program's warning of density in the vacuum, but 7.5 Å more vacuum moved the energies of NH₃, NH₂ and Br by at most 0.001 eV (0.1% of their binding). Vibrations are taken on a rigid slab, so by the reduced mass the stretch of a bond to one of its N, other than H's, can be a quarter or more too low.", "method": "Plane-wave PAW DFT. rev-vdW-DF2 made the structures and vibrations, from starts that learned potentials proposed, and r²SCAN+rVV10, optB88-vdW and RPBE are single points on those structures. optB88-vdW is close kin to rev-vdW-DF2, so their agreement shows little, and RPBE has no dispersion, so it binds large fragments too weakly. A star marks what is adsorbed. Each fragment is alone in its cell on a clean face, where a film that grows is crowded and rough. Energies are electronic, with no zero-point energy unless they say so. The slab is Hf40N40, with its lowest 40 atoms held, in a cell of 1.03 nm² by 25 Å, with a dipole correction. Its k-mesh is 2×2 shifted for structures and 3×3 for energies, which are extrapolated from a Gaussian smearing of 0.2 eV. Each energy had a search for lower electronic states. rev-vdW-DF2's also tested for a magnet, and the other methods have spin only where it found one. Free molecules and solids were relaxed in rev-vdW-DF2 too, in cells and meshes of their own, and each method has one cutoff for them and the slab. Atoms count as bonded within 1.22 times the sum of their covalent radii plus 0.1 Å, and hollows of different stacking aren't told apart. Wavenumbers are with the slab held still, so by the reduced mass the stretch of a bond to one of its atoms is too low, by up to about half where that atom is much the lighter.", "search": "The learned potential PET-MAD relaxed 40 starts, which were made by docking it at random sites. It then tried 16 changes to the lowest. Another learned potential relaxed 48 more starts. DFT relaxed 4 of the proposed structures.", "known_errors": ["Against 9 binding energies of H, O and small molecules on Ru, Rh and Ir, derived from measurements, the mean absolute error was 0.33 eV (29% of the mean size) in rev-vdW-DF2, 0.49 (43%) in r²SCAN+rVV10, 0.33 (29%) in optB88-vdW and 0.29 (25%) in RPBE. In rev-vdW-DF2, all of them were too strong. RPBE's error is mostly that of NH₃ and two alkanes, which it binds too weakly or not at all. In rev-vdW-DF2, 7 differences between them of over 0.2 eV (0.61 on average) were 25% off, and 100% had the right sign. So rev-vdW-DF2 missed our pass mark (0.2 eV and 25%, with differences under 50% off and 85% right in sign). Trends between faces are barely tested. No measured case had a halogen, a precursor or a large ligand, or was on Mo or a compound.", "In all 26 whole reactions that were checked against tabulated enthalpies (of metal halides, carbonyls and RuO₄), all four methods put the way from the gaseous precursor to the film too far uphill, by a mean 1.6 to 1.9 eV a molecule (47% to 57% of the mean size). Their spread doesn't show this error, and how it's shared among the steps is unknown.", "A random 75 early fragments were searched again, about three times as hard and from another seed. In rev-vdW-DF2 that found a state over 0.1 eV lower (3% of a mean formation energy) in 6 of them, by at most 0.8 eV. The larger ones among them had had about 50 to 65 starts on PET-MAD, where later ones have 112."], "formation_energy_eV": {"reaction": "Hf(solid) + HBr(g) → HfBr* + 0.5 H2(g)", "rev-vdW-DF2": -0.84, "r²SCAN+rVV10": -1.16, "optB88-vdW": -1.04, "RPBE": -0.37, "range": "0.79 eV, 93% of their mean size (0.32 eV without RPBE)", "signs": "agree"}, "in_rev-vdW-DF2": {"bonded": "Hf to 4 Hf and 1 N; Br to 1 Hf", "bonds_to_the_slab_Å": {"Hf1–N(s)": [2.06], "Hf1–Hf(s)": [3.08, 3.08, 3.09, 3.1], "Br2–Hf(s)": [2.85]}, "own_bonds_Å": {"Hf1–Br2": 2.64}, "bader_charge_e": -0.08, "bader_charges_e": {"Hf1": 0.62, "Br2": -0.69}, "work_function_eV": {"clean": 2.87, "with_it": 3.28}, "d_band_centre_of_the_bonded_atoms_when_clean_eV": 1.44, "moment_of_the_cell_μB": 1.02, "largest_move_of_a_slab_atom_Å": 0.12, "wavenumbers_cm-1": "42 61 73 90 150 177", "poses_and_their_eV_above_it_on_the_structures_mesh": [["Hf to 4 Hf and 1 N; Br to 1 Hf", 0.0], ["Hf to 4 Hf and 1 N", 0.15]], "structure_Å": "Hf1 0.00 0.00 2.00; Br2 2.25 -1.12 2.81; Hf(s) -2.06 1.03 -0.04; Hf(s) 1.05 2.05 -0.04; Hf(s) 2.08 -1.04 -0.04; Hf(s) -1.02 -2.07 -0.04; N(s) 0.01 0.00 -0.06"}, "run_times": ["a search for a fragment's poses with the learned potential PET-MAD (82 atoms): 86 s on 16 vCPUs (Intel Xeon).", "relaxations with a learned potential, and not DFT (82 atoms): 6 s on one shared H100.", "rev-vdW-DF2 relaxation of a slab, 5 runs (80 to 82 atoms): 41 to 522 s each on 16 vCPUs (AMD EPYC).", "rev-vdW-DF2 single point on a slab, with a search for lower electronic states, 3 runs (80 to 82 atoms): 50 to 641 s each on 16 vCPUs (AMD EPYC, Intel Xeon).", "r²SCAN+rVV10 single point on a slab, with a search for lower electronic states, 2 runs (80 to 82 atoms): 185 to 1,106 s each on 16 vCPUs (AMD EPYC).", "optB88-vdW single point on a slab, with a search for lower electronic states, 2 runs (80 to 82 atoms): 68 to 443 s each on 16 vCPUs (AMD EPYC).", "RPBE single point on a slab, with a search for lower electronic states, 2 runs (80 to 82 atoms): 60 to 559 s each on 16 vCPUs (AMD EPYC).", "rev-vdW-DF2 force constants of an adsorbate by finite differences in the DFT code (82 atoms): 1,107 s on 16 vCPUs (AMD EPYC)."]}